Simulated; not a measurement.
{"formula": "Sr2In3Sn", "space_group": "Cm", "property": "Mössbauer parameters", "of": {"nucleus": "119Sn"}, "method": {"name": "r²SCAN", "program": "dft", "known_error": "In our tests its isomer shifts missed 27 measured ones by 0.12 mm/s on average, and its splittings were typically a quarter off, and too large for tin(II)."}, "notes": ["The parameters are for atoms at rest. Velocities are for the γ ray of 23.87 keV. The splitting has the sign of eQVzz, for the excited level's tabulated quadrupole moment Q of −132 mb (Stone, IAEA, INDC(NDS)-0833, 2021).", "The isomer shift is against CaSnO₃ or SnO₂, from the density at the nucleus by a straight line that is fitted to the measured shifts of 27 sites. How well it ranks similar crystals hasn't been tested.", "Spin–orbit coupling is left out, which can move the gradients at and beside In and Sn. In our tests it moved some heavy elements' by next to nothing, and Bi's in Bi₂Se₃ by over half."], "values": {"sites": {"Sn": {"isomer_shift_mm_per_s": 2.09, "quadrupole_splitting_mm_per_s": -0.72, "Vzz_1e21_V_per_m2": 8.02, "asymmetry": 0.69, "Vzz_axis": "towards a neighbouring In"}}}, "structure": {"cell": {"a": 12.045, "b": 4.913, "c": 7.945, "beta": 129.41}, "sites": [["Sr", "2a", 0, 0, 0], ["Sr", "2a", 0.116, 0, 0.6205], ["In", "2a", 0.3919, 0, 0.5962], ["In", "2a", 0.4043, 0, 0.2301], ["In", "2a", 0.7187, 0, 0.3981], ["Sn", "2a", 0.7163, 0, 0.0118]], "relaxed_in": "r²SCAN", "starting_structure": "a calculated one from the Alexandria database"}, "ground_state": {"method": "r²SCAN", "program": "dft", "energy_above_hull_meV_per_atom": 51, "magnetic_order": "none"}, "notes_on_the_results": {"notes": ["By Löwdin's projections, Sn's valence shell holds 1.32 s and 2.79 p electrons, of which the p orbital along the axis of Vzz holds 0.86 electrons, and the two across it 0.96 each on average. These counts move charge from anions to cations, so they compare only between sites with like neighbours, and to about 0.03 electron. In our tests an imbalance of under 0.2 electron followed the gradient poorly. In a few test crystals an s electron was worth about +3.6 mm/s of shift, and a p electron −0.4."]}, "run_times": {"this_property": ["r²SCAN single point with electric field gradients, 2 runs (6 atoms): 21 s (1,080 k-points) and 37 s (2,304 k-points) on 16 vCPUs (AMD EPYC).", "r²SCAN single point (6 atoms, 480 k-points): 49 s on 4 vCPUs (AMD EPYC).", "Together these used 19 vCPU-minutes."]}}